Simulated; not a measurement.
{"conductor": "Al3Sc (L12)", "space_group": "Pm-3m (221)", "shape": "a free-standing (111) film", "atoms_in_the_bare_cut's_repeat": "Al6Sc2", "nominal_thickness_nm_at_r²SCAN's_lattice": 0.47, "series": ["The (111) films of Al3Sc (L12)"], "about": "The ballistic conductance counts the channels that are open along the current, with the atoms at rest. It's the most that this perfect periodic structure could pass, with ideal contacts, and isn't a resistivity: a real line conducts far less once it's longer than a mean free path, and roughness can scatter its surface's states most.", "method": "Plane-wave PAW DFT in VASP, in r²SCAN, PBEsol and RPBE, at 450 eV, with the datasets Al and Sc_sv, about 15 Å of vacuum and no dipole correction. The structure is r²SCAN's, and in PBEsol and RPBE it's scaled evenly to that method's own bulk volume, without being relaxed again. The self-consistent run, which gives the work function, has a Gaussian smearing of 0.06 eV, and k-points that span 60 Å or more. In its fixed potential we took the bands and their slopes at 354 k-points in r²SCAN, on a mesh that is 3 times as fine near the Fermi level. Our own script then continued each level linearly across its cell of that mesh, found the chemical potential at 300 K, and averaged the number of open channels over the electrons' energies. The bulk's values are calculated likewise, along the same direction. The nominal thickness is that of a layer that holds the conductor's atoms at the bulk's mean volume for an atom. The excess energy is at 0 K, over as much of the bulk crystal as its atoms make. 1 fΩ m² is 10⁻¹⁵ Ω m², and one quantum is 77.5 µS.", "structure_found_by": "It's a flat cut through the crystal. It keeps r²SCAN's bulk lattice along its plane, in the shortest repeat. PBEsol relaxed all its atoms, both as cut and from a shaken start with no symmetry. The shaken one ended no lower, to within 5 meV, so r²SCAN then relaxed the other. Longer repeats and other packings weren't searched, so it needn't be the lowest form, and a real film might reconstruct or break up. r²SCAN's relaxation has 0.1 eV of smearing, and k-points that span 40 Å or more. With those it also tried a start with parallel moments and one with mixed signs. No moment of 0.1 μB stayed that lowers the cell by 3 meV, so the final runs start with no spin.", "tests": "Our sums gave free electrons' exact conductance within 1% in one, two and three dimensions, but they can miscount at a node or a small gap, usually upwards, unless the mesh there is very fine. Several metals' bulk conductances are within about 1% of those that a second code, our DFT code, gave by another method, and CoSi's and CuAl2's within 3%. A finer mesh moved most tested bulks' by at most about 1%. In seven films, of Cu, Ru, Mo, NiAl, MoP, CoSi and NbAs, a cutoff of 600 eV, 5 Å more vacuum, denser k-points or a finer mesh for the bands moved r²SCAN's conductance by at most 1.1%, its excess energy by 0.4% and its work function by 0.03 eV (0.7%). ", "lab_check": "The conductance hasn't been checked against measurements. The work functions missed our check, on 24 clean faces of ten elements, in films of 1.5 nm or more, against Derry, Kern and Worth's recommended values (as arXiv:1902.07811 quotes them). On average r²SCAN's were 0.28 eV (5.9%) off, PBEsol's 0.20 eV (4.2%) and RPBE's 0.41 eV (8.7%), mostly too low, where our mark was 5%. Their changes between faces were 38 to 43% off, against a mark of 35%, though about 89% had the right sign.", "results": {"r²SCAN": {"ballistic_conductance_along": {"[10-1]": {"in_quanta_of_2e2_over_h_per_nm_of_width": 5.24, "per_area_of_the_cross_section_per_fOhm_m2": 0.861, "the_bulk's_per_fOhm_m2": 0.571, "over_the_bulk's": 1.51, "quanta_with_the_chemical_potential_shifted_by_eV": {"-0.2": 6.24, "-0.1": 6.01, "+0.1": 4.9, "+0.2": 5.01}, "conductivity_over_the_bulk's_if_all_states_had_one_lifetime": 0.671}, "[1-21]": {"in_quanta_of_2e2_over_h_per_nm_of_width": 5.2, "per_area_of_the_cross_section_per_fOhm_m2": 0.853, "the_bulk's_per_fOhm_m2": 0.562, "over_the_bulk's": 1.52, "quanta_with_the_chemical_potential_shifted_by_eV": {"-0.2": 6.33, "-0.1": 6.04, "+0.1": 4.82, "+0.2": 4.95}, "conductivity_over_the_bulk's_if_all_states_had_one_lifetime": 0.671}}, "density_of_states_at_the_chemical_potential_per_eV_and_atom_of_the_conductor": 0.969, "the_bulk's_density_of_states": 0.291, "work_function_eV": 4.09, "excess_energy_eV_per_atom": 0.636, "excess_energy_per_nominal_surface_J_m2": 1.41}, "PBEsol": {"lengths_scaled_by": 0.9967, "ballistic_conductance_along": {"[10-1]": {"in_quanta_of_2e2_over_h_per_nm_of_width": 5.18, "per_area_of_the_cross_section_per_fOhm_m2": 0.854, "the_bulk's_per_fOhm_m2": 0.576, "over_the_bulk's": 1.48, "quanta_with_the_chemical_potential_shifted_by_eV": {"-0.2": 5.98, "-0.1": 5.79, "+0.1": 5.0, "+0.2": 5.11}, "conductivity_over_the_bulk's_if_all_states_had_one_lifetime": 0.636}, "[1-21]": {"in_quanta_of_2e2_over_h_per_nm_of_width": 5.14, "per_area_of_the_cross_section_per_fOhm_m2": 0.847, "the_bulk's_per_fOhm_m2": 0.567, "over_the_bulk's": 1.49, "quanta_with_the_chemical_potential_shifted_by_eV": {"-0.2": 6.06, "-0.1": 5.83, "+0.1": 4.95, "+0.2": 5.07}, "conductivity_over_the_bulk's_if_all_states_had_one_lifetime": 0.636}}, "density_of_states_at_the_chemical_potential_per_eV_and_atom_of_the_conductor": 1.08, "the_bulk's_density_of_states": 0.31, "work_function_eV": 4.1, "excess_energy_eV_per_atom": 0.657, "excess_energy_per_nominal_surface_J_m2": 1.47}, "RPBE": {"lengths_scaled_by": 1.0122, "ballistic_conductance_along": {"[10-1]": {"in_quanta_of_2e2_over_h_per_nm_of_width": 5.14, "per_area_of_the_cross_section_per_fOhm_m2": 0.833, "the_bulk's_per_fOhm_m2": 0.562, "over_the_bulk's": 1.48, "quanta_with_the_chemical_potential_shifted_by_eV": {"-0.2": 5.86, "-0.1": 5.81, "+0.1": 4.93, "+0.2": 5.05}, "conductivity_over_the_bulk's_if_all_states_had_one_lifetime": 0.662}, "[1-21]": {"in_quanta_of_2e2_over_h_per_nm_of_width": 5.11, "per_area_of_the_cross_section_per_fOhm_m2": 0.829, "the_bulk's_per_fOhm_m2": 0.556, "over_the_bulk's": 1.49, "quanta_with_the_chemical_potential_shifted_by_eV": {"-0.2": 5.95, "-0.1": 5.85, "+0.1": 4.87, "+0.2": 5.01}, "conductivity_over_the_bulk's_if_all_states_had_one_lifetime": 0.662}}, "density_of_states_at_the_chemical_potential_per_eV_and_atom_of_the_conductor": 1.08, "the_bulk's_density_of_states": 0.328, "work_function_eV": 3.94, "excess_energy_eV_per_atom": 0.544, "excess_energy_per_nominal_surface_J_m2": 1.18}}, "agreement_on_the_conductance_per_area": {"[10-1]": {"range_across_methods_as_percent_of_their_mean": 3, "it_is": "above the bulk's in every method"}, "[1-21]": {"range_across_methods_as_percent_of_their_mean": 3, "it_is": "above the bulk's in every method"}}, "inside_the_film": {"about": "In r²SCAN. The shares of the conductance along [10-1] weigh each state by its projections on the atoms' spheres, which favour d orbitals.", "layers": 2, "spacings_of_the_top_layers_in_the_bulk_and_here_A": [[2.359, 2.425]], "percent_of_the_conductance_by_layer_from_the_top": [["Al3Sc", 50.0], ["Al3Sc", 50.0]]}, "structure_in_r²SCAN": {"repeat_A": [[5.7793, 0.0, 0.0], [2.8897, 5.0051, 0.0]], "currents'_directions": {"[10-1]": [1.0, 0.0, 0.0], "[1-21]": [0.0, -1.0, 0.0]}, "atoms_A": [["Al", 7.187, 4.149, 7.481], ["Al", 5.779, 1.712, 7.481], ["Al", 4.372, 4.149, 7.481], ["Sc", 2.89, 1.668, 7.507], ["Al", 4.372, 2.524, 9.919], ["Al", 2.89, -0.043, 9.919], ["Al", 1.407, 2.524, 9.919], ["Sc", 0.0, 0.0, 9.893]]}, "run_times": ["r²SCAN relaxation of a bulk crystal, in VASP (4 atoms): 21 s on 16 vCPUs (AMD EPYC).", "r²SCAN bands of a bulk crystal, in VASP (4 atoms): 249 s on 32 vCPUs (Intel Xeon).", "PBEsol relaxation of a bulk crystal, in VASP, 2 runs (4 atoms): 11 to 19 s each on 16 vCPUs (AMD EPYC).", "PBEsol bands of a bulk crystal, in VASP (4 atoms): 132 s on 32 vCPUs (AMD EPYC).", "RPBE relaxation of a bulk crystal, in VASP, 2 runs (4 atoms): 11 to 17 s each on 16 vCPUs (AMD EPYC).", "RPBE bands of a bulk crystal, in VASP (4 atoms): 50 s on 32 vCPUs (AMD EPYC).", "PBEsol relaxation of a film, in VASP, 2 runs (8 atoms): 64 to 269 s each on 16 vCPUs (AMD EPYC).", "r²SCAN relaxation of a film, in VASP (8 atoms): 227 s on 16 vCPUs (Intel Xeon).", "r²SCAN single point of a film, in VASP, 2 runs (8 atoms): 212 to 286 s each on 16 vCPUs (AMD EPYC).", "r²SCAN bands of a film, in VASP (8 atoms): 1,100 s on 16 vCPUs (AMD EPYC).", "r²SCAN single point of a bulk crystal, in VASP (4 atoms): 198 s on 16 vCPUs (AMD EPYC).", "PBEsol bands of a film, in VASP (8 atoms): 1,398 s on 16 vCPUs (AMD EPYC).", "PBEsol single point of a bulk crystal, in VASP (4 atoms): 56 s on 16 vCPUs (AMD EPYC).", "RPBE bands of a film, in VASP (8 atoms): 1,451 s on 16 vCPUs (AMD EPYC).", "RPBE single point of a bulk crystal, in VASP (4 atoms): 57 s on 16 vCPUs (Intel Xeon)."]}